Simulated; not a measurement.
{"material": "amorphous Sc₀.₆Zr₀.₄O₁.₇ on Si", "family": "amorphous insulators on silicon, germanium and other cubic channels", "design": {"channel": "Si", "host": "Sc", "guest": "Zr", "share": 0.4, "nitrogen": 0}, "what": "one periodic stack of partly crystallised Sc₀.₆Zr₀.₄O₁.₇ and Si(001), with two interfaces", "formula": "Sc26Zr17O89Si88", "method": "A stack is periodic, with two abrupt interfaces on Si(001), and has no native oxide, interlayer, hydrogen or fixed charge. The insulator has just enough extra anions to take the electrons of the faces' cut bonds. The insulator was melted and quenched between the faces by the learned potential PET-MAD, with every mass set to 25 u, under restraints that keep the channel whole, its back bonds free of anions, the anions apart and the film unpolarised. Then r²SCAN relaxed it for up to about eight steps at one k-point, with the channel's inner planes held, and lined up the two sides by the potentials at their atoms. The insulator's edges are medians over 6 cells of the glass alone, which PET-MAD quenched and r²SCAN relaxed. They are from PBE0 with 1/ε∞ of exact exchange, in one snapshot of PET-MAD's zero-point and 300 K vibrations. The channel's edges are HSE06's at r²SCAN's lattice, with the valence edge raised as spin–orbit coupling raises r²SCAN's. The code is our DFT code, but for the channel's lattice and spin–orbit shift and the glass's ε∞, which are VASP's.", "check_against_measurements": {"summary": "This method failed its check, against internal photoemission from one group on 12 channels and photoemission from seven groups on silicon. Between channels, a change in the insulator's conduction edge over the channel's valence edge was 0.68 eV off (root mean square), where 0.5 was allowed and predicting no change gives 0.70. A change of insulator was 0.69 eV off for electrons, against 0.64, and 0.87 for holes, against 0.92. Without silica, both were about twice as far off as predicting no change. Against internal photoemission, the conduction edges of insulators other than silica lay 0.5 eV too low on silicon, on average, and 0.5 eV too high on germanium. Barriers for holes were 0.7 eV too high on average, and Al₂O₃'s and HfO₂'s on silicon 0.9 to 2.3 eV too high. Nine of the alloy channels weren't compared, SiGe among them. The channel's gap, which the barrier for electrons subtracts, is unchecked, as are the density, the permittivity and the bonds.", "properties": {}}, "caveats": ["The potential feels no long-range field, and it sets where the ions near the interface end up, and so the interface's dipole. Melting eight pairs again in r²SCAN moved their mean barriers by up to 0.7 eV, and the standard errors leave that out.", "A stack has a gap if r²SCAN gives it over 0.3 eV at its one k-point. The others are averaged in, and the mean is unsound if they are the majority.", "By our own rule, a cell is partly crystallised if its cations' strongest Bragg peak is over half a perfect crystal's. Glassy ones have 0.15 to 0.4 of it, and some lie between.", "The hybrid's gaps of these glasses can miss those of real films by about 2 eV either way. Silica's is 9.9 eV against a measured 8.9 (Afanas'ev and Stesmans, 2000)."], "against_photoemission": "This very pair wasn't compared. In the check's Sc₂O₃ on Si, the insulator's conduction edge over the channel's valence edge is 0.33 eV below one group's measured value, and the barrier for holes is 0.51 eV above what follows from that group's gap of the insulator. This design may miss by another amount.", "this_stack": {"electron_barrier_ev": 1.565, "hole_barrier_ev": 2.954, "r2scan_gap_at_one_k_point_ev": 0.916}, "mean_of_all_stacks": {"electron_barrier_ev": 1.324, "hole_barrier_ev": 3.195, "percent_with_a_gap": 100.0}, "partly_crystallised": true, "strongest_bragg_peak_of_the_cations": 0.522, "mean_atom_of_the_channel_faces": {"bonds_to_insulator_anions": 2.0, "bonds_to_insulator_cations": 0.0, "bonds_along_the_face": 0.0, "share_with_under_four_bonds": 0.062}, "largest_force_left_ev_angstrom": 0.128, "quench_ps": 14.1, "structure_from_learned_potential": {"lattice_angstrom": [[10.88, 0.0, 0.0], [0.0, 10.88, 0.0], [0.0, 0.0, 30.284]], "sites_fractional": [["Si", 0.9853, 0.983, 0.4417], ["Si", 0.3142, 0.2548, 0.4709], ["Si", 0.9783, 0.4481, 0.4299], ["Si", 0.2854, 0.7553, 0.4539], ["Si", 0.4933, 0.9639, 0.4515], ["Si", 0.7701, 0.266, 0.4525], ["Si", 0.4782, 0.4829, 0.4509], ["Si", 0.7846, 0.7746, 0.4543], ["Si", 0.1479, 0.3493, 0.4065], ["Si", 0.3795, 0.1198, 0.4114], ["Si", 0.1329, 0.8619, 0.4073], ["Si", 0.3802, 0.6224, 0.4033], ["Si", 0.6244, 0.3727, 0.4081], ["Si", 0.8681, 0.1244, 0.4025], ["Si", 0.6341, 0.8648, 0.4052], ["Si", 0.8765, 0.6241, 0.4062], ["Si", 0.999, 0.2508, 0.3598], ["Si", 0.2507, 0.9995, 0.3627], ["Si", 0.003, 0.7472, 0.3602], ["Si", 0.247, 0.4977, 0.3604], ["Si", 0.4995, 0.2469, 0.3622], ["Si", 0.7457, 0.9986, 0.3587], ["Si", 0.5032, 0.7482, 0.3591], ["Si", 0.7456, 0.4996, 0.3611], ["Si", 0.125, 0.125, 0.3143], ["Si", 0.375, 0.375, 0.3143], ["Si", 0.125, 0.625, 0.3143], ["Si", 0.375, 0.875, 0.3143], ["Si", 0.625, 0.125, 0.3143], ["Si", 0.875, 0.375, 0.3143], ["Si", 0.625, 0.625, 0.3143], ["Si", 0.875, 0.875, 0.3143], ["Si", 0.0, 0.0, 0.2694], ["Si", 0.25, 0.25, 0.2694], ["Si", 0.0, 0.5, 0.2694], ["Si", 0.25, 0.75, 0.2694], ["Si", 0.5, 0.0, 0.2694], ["Si", 0.75, 0.25, 0.2694], ["Si", 0.5, 0.5, 0.2694], ["Si", 0.75, 0.75, 0.2694], ["Si", 0.125, 0.375, 0.2245], ["Si", 0.375, 0.125, 0.2245], ["Si", 0.125, 0.875, 0.2245], ["Si", 0.375, 0.625, 0.2245], ["Si", 0.625, 0.375, 0.2245], ["Si", 0.875, 0.125, 0.2245], ["Si", 0.625, 0.875, 0.2245], ["Si", 0.875, 0.625, 0.2245], ["Si", 0.0, 0.25, 0.1796], ["Si", 0.25, 0.0, 0.1796], ["Si", 0.0, 0.75, 0.1796], ["Si", 0.25, 0.5, 0.1796], ["Si", 0.5, 0.25, 0.1796], ["Si", 0.75, 0.0, 0.1796], ["Si", 0.5, 0.75, 0.1796], ["Si", 0.75, 0.5, 0.1796], ["Si", 0.125, 0.125, 0.1347], ["Si", 0.375, 0.375, 0.1347], ["Si", 0.125, 0.625, 0.1347], ["Si", 0.375, 0.875, 0.1347], ["Si", 0.625, 0.125, 0.1347], ["Si", 0.875, 0.375, 0.1347], ["Si", 0.625, 0.625, 0.1347], ["Si", 0.875, 0.875, 0.1347], ["Si", 0.9973, 0.0034, 0.0862], ["Si", 0.2492, 0.2501, 0.0886], ["Si", 0.0011, 0.4985, 0.09], ["Si", 0.2473, 0.7549, 0.0893], ["Si", 0.5041, 0.9958, 0.0898], ["Si", 0.7506, 0.2509, 0.0896], ["Si", 0.5009, 0.5003, 0.0883], ["Si", 0.7488, 0.7532, 0.0885], ["Si", 0.1246, 0.3759, 0.0427], ["Si", 0.3772, 0.12, 0.0468], ["Si", 0.1274, 0.8804, 0.041], ["Si", 0.376, 0.6313, 0.045], ["Si", 0.6314, 0.3777, 0.0436], ["Si", 0.8677, 0.1307, 0.0402], ["Si", 0.6304, 0.8793, 0.0405], ["Si", 0.8771, 0.6271, 0.0462], ["Si", 0.9775, 0.2754, 0.9969], ["Si", 0.279, 0.9847, 0.9964], ["Si", 0.0128, 0.7345, 0.0001], ["Si", 0.2279, 0.5307, 0.0022], ["Si", 0.5128, 0.2348, 0.0044], ["Si", 0.7221, 0.03, 0.9913], ["Si", 0.4856, 0.7685, 0.9983], ["Si", 0.7716, 0.4932, 0.9986], ["O", 0.0265, 0.5039, 0.6139], ["Zr", 0.1856, 0.4517, 0.6477], ["Sc", 0.6518, 0.8674, 0.5479], ["O", 0.2729, 0.684, 0.5007], ["Sc", 0.5783, 0.1499, 0.533], ["Sc", 0.1464, 0.865, 0.848], ["O", 0.2156, 0.32, 0.6998], ["O", 0.0635, 0.9251, 0.7861], ["O", 0.2427, 0.7741, 0.8997], ["Sc", 0.1632, 0.6044, 0.9102], ["Zr", 0.8447, 0.4117, 0.907], ["O", 0.2147, 0.7567, 0.7198], ["O", 0.7599, 0.9954, 0.9406], ["O", 0.5656, 0.9883, 0.499], ["O", 0.7807, 0.6597, 0.7896], ["O", 0.0141, 0.7639, 0.5631], ["O", 0.7697, 0.9575, 0.8048], ["O", 0.7364, 0.7398, 0.5039], ["O", 0.2314, 0.7159, 0.8139], ["Sc", 0.6384, 0.136, 0.9033], ["Sc", 0.3404, 0.3466, 0.752], ["O", 0.6045, 0.4904, 0.7021], ["Zr", 0.3692, 0.6448, 0.5566], ["Sc", 0.915, 0.6139, 0.6982], ["O", 0.4362, 0.3115, 0.9687], ["O", 0.1653, 0.0399, 0.5725], ["O", 0.9096, 0.0122, 0.6397], ["O", 0.809, 0.5152, 0.5636], ["Zr", 0.3691, 0.3724, 0.9108], ["O", 0.6609, 0.0366, 0.5806], ["Zr", 0.8868, 0.8158, 0.7945], ["O", 0.4984, 0.7472, 0.6766], ["O", 0.1165, 0.0782, 0.7148], ["O", 0.254, 0.4993, 0.8648], ["Sc", 0.7719, 0.1532, 0.7874], ["O", 0.7391, 0.1764, 0.7199], ["Zr", 0.7463, 0.3595, 0.7065], ["O", 0.4846, 0.2411, 0.8825], ["O", 0.0864, 0.5207, 0.7031], ["O", 0.8838, 0.3939, 0.9832], ["Sc", 0.7913, 0.8678, 0.6677], ["O", 0.4879, 0.2154, 0.5906], ["O", 0.7297, 0.2567, 0.6333], ["Zr", 0.3139, 0.7713, 0.6622], ["Sc", 0.627, 0.6283, 0.7545], ["O", 0.6359, 0.9793, 0.6762], ["O", 0.0288, 0.4831, 0.9013], ["Sc", 0.6293, 0.6383, 0.8958], ["O", 0.7235, 0.7882, 0.8752], ["O", 0.5225, 0.75, 0.5461], ["O", 0.0532, 0.0722, 0.4765], ["O", 0.302, 0.4701, 0.5764], ["O", 0.0341, 0.9624, 0.892], ["O", 0.5412, 0.5607, 0.5955], ["O", 0.9357, 0.3008, 0.6784], ["Zr", 0.584, 0.3628, 0.8332], ["Zr", 0.515, 0.9256, 0.7238], ["O", 0.7349, 0.5435, 0.9493], ["O", 0.5276, 0.5277, 0.499], ["Sc", 0.4096, 0.8428, 0.908], ["O", 0.4395, 0.1907, 0.6868], ["O", 0.9416, 0.25, 0.572], ["O", 0.2072, 0.2603, 0.5117], ["Sc", 0.2676, 0.1409, 0.6748], ["O", 0.73, 0.4987, 0.8621], ["Sc", 0.5782, 0.1481, 0.6463], ["O", 0.7408, 0.2734, 0.9199], ["O", 0.4876, 0.7365, 0.86], ["O", 0.156, 0.9002, 0.6531], ["Sc", 0.8753, 0.382, 0.6122], ["Zr", 0.0998, 0.3641, 0.8483], ["O", 0.8856, 0.8837, 0.4624], ["O", 0.121, 0.6325, 0.9842], ["O", 0.9318, 0.0124, 0.5541], ["Sc", 0.3864, 0.5974, 0.8294], ["O", 0.9737, 0.7691, 0.849], ["Sc", 0.8468, 0.4832, 0.8045], ["O", 0.3, 0.581, 0.6593], ["Sc", 0.1197, 0.1188, 0.9083], ["Sc", 0.4239, 0.1065, 0.8318], ["O", 0.6031, 0.1276, 0.9797], ["Sc", 0.6498, 0.5934, 0.5421], ["Zr", 0.0617, 0.1445, 0.5358], ["O", 0.359, 0.9518, 0.6929], ["O", 0.8857, 0.3664, 0.4611], ["Zr", 0.3331, 0.2945, 0.568], ["O", 0.7375, 0.7141, 0.6997], ["O", 0.7177, 0.2227, 0.5], ["O", 0.8711, 0.4658, 0.7366], ["O", 0.2468, 0.0405, 0.9492], ["O", 0.2268, 0.2597, 0.619], ["O", 0.537, 0.5231, 0.7974], ["O", 0.3563, 0.3966, 0.4603], ["Sc", 0.8269, 0.1134, 0.5933], ["O", 0.95, 0.7544, 0.6518], ["O", 0.5508, 0.7866, 0.7684], ["Zr", 0.16, 0.6235, 0.7645], ["O", 0.4924, 0.4878, 0.8796], ["O", 0.715, 0.3521, 0.7798], ["O", 0.511, 0.9835, 0.8766], ["O", 0.0179, 0.2188, 0.9505], ["O", 0.4473, 0.2746, 0.7977], ["O", 0.5234, 0.7251, 0.9483], ["Zr", 0.0495, 0.9141, 0.5981], ["Zr", 0.0785, 0.8888, 0.7161], ["O", 0.9489, 0.195, 0.7637], ["O", 0.046, 0.4866, 0.7942], ["O", 0.3095, 0.5174, 0.7678], ["O", 0.185, 0.2878, 0.7848], ["O", 0.0532, 0.181, 0.8488], ["O", 0.4229, 0.2181, 0.5079], ["O", 0.9449, 0.7735, 0.9554], ["O", 0.5129, 0.015, 0.7827], ["O", 0.8923, 0.9339, 0.7203], ["O", 0.2782, 0.5031, 0.9523], ["O", 0.295, 0.7616, 0.596], ["O", 0.9076, 0.3555, 0.847], ["Sc", 0.6021, 0.8753, 0.8287], ["O", 0.3811, 0.8691, 0.4624], ["Zr", 0.6211, 0.6179, 0.6512], ["Sc", 0.8827, 0.8649, 0.9043], ["Sc", 0.9191, 0.1235, 0.701], ["O", 0.2253, 0.2753, 0.8922], ["O", 0.2558, 0.0275, 0.8344], ["O", 0.6706, 0.1823, 0.8398], ["Zr", 0.9092, 0.6507, 0.5947], ["Sc", 0.1119, 0.1107, 0.7938], ["O", 0.9925, 0.7227, 0.7463], ["Sc", 0.047, 0.3571, 0.7371], ["O", 0.7339, 0.7492, 0.603], ["O", 0.384, 0.8767, 0.9819], ["O", 0.7987, 0.5187, 0.6521]]}, "structure_after_r2scan": {"lattice_angstrom": [[10.88, 0.0, 0.0], [0.0, 10.88, 0.0], [0.0, 0.0, 30.284]], "sites_fractional": [["Si", 0.9845, 0.9818, 0.4417], ["Si", 0.3146, 0.255, 0.4703], ["Si", 0.9769, 0.4461, 0.4306], ["Si", 0.2837, 0.7557, 0.4523], ["Si", 0.4926, 0.9618, 0.4509], ["Si", 0.7698, 0.2627, 0.4526], ["Si", 0.4763, 0.4824, 0.4507], ["Si", 0.784, 0.7743, 0.4531], ["Si", 0.1458, 0.349, 0.4056], ["Si", 0.3806, 0.1195, 0.4121], ["Si", 0.1319, 0.8625, 0.4071], ["Si", 0.3793, 0.622, 0.4029], ["Si", 0.6244, 0.3716, 0.4088], ["Si", 0.8683, 0.1227, 0.4024], ["Si", 0.6334, 0.8638, 0.4048], ["Si", 0.8779, 0.6245, 0.407], ["Si", 0.9977, 0.2492, 0.3593], ["Si", 0.2512, 0.9996, 0.3627], ["Si", 0.0028, 0.7475, 0.36], ["Si", 0.2467, 0.4974, 0.3598], ["Si", 0.4993, 0.2471, 0.3623], ["Si", 0.7454, 0.9978, 0.3585], ["Si", 0.5026, 0.7475, 0.3588], ["Si", 0.7461, 0.4988, 0.3613], ["Si", 0.125, 0.125, 0.3143], ["Si", 0.375, 0.375, 0.3143], ["Si", 0.125, 0.625, 0.3143], ["Si", 0.375, 0.875, 0.3143], ["Si", 0.625, 0.125, 0.3143], ["Si", 0.875, 0.375, 0.3143], ["Si", 0.625, 0.625, 0.3143], ["Si", 0.875, 0.875, 0.3143], ["Si", 0.0, 0.0, 0.2694], ["Si", 0.25, 0.25, 0.2694], ["Si", 0.0, 0.5, 0.2694], ["Si", 0.25, 0.75, 0.2694], ["Si", 0.5, 0.0, 0.2694], ["Si", 0.75, 0.25, 0.2694], ["Si", 0.5, 0.5, 0.2694], ["Si", 0.75, 0.75, 0.2694], ["Si", 0.125, 0.375, 0.2245], ["Si", 0.375, 0.125, 0.2245], ["Si", 0.125, 0.875, 0.2245], ["Si", 0.375, 0.625, 0.2245], ["Si", 0.625, 0.375, 0.2245], ["Si", 0.875, 0.125, 0.2245], ["Si", 0.625, 0.875, 0.2245], ["Si", 0.875, 0.625, 0.2245], ["Si", 0.0, 0.25, 0.1796], ["Si", 0.25, 0.0, 0.1796], ["Si", 0.0, 0.75, 0.1796], ["Si", 0.25, 0.5, 0.1796], ["Si", 0.5, 0.25, 0.1796], ["Si", 0.75, 0.0, 0.1796], ["Si", 0.5, 0.75, 0.1796], ["Si", 0.75, 0.5, 0.1796], ["Si", 0.125, 0.125, 0.1347], ["Si", 0.375, 0.375, 0.1347], ["Si", 0.125, 0.625, 0.1347], ["Si", 0.375, 0.875, 0.1347], ["Si", 0.625, 0.125, 0.1347], ["Si", 0.875, 0.375, 0.1347], ["Si", 0.625, 0.625, 0.1347], ["Si", 0.875, 0.875, 0.1347], ["Si", 0.997, 0.0038, 0.0863], ["Si", 0.2487, 0.2505, 0.0888], ["Si", 0.0002, 0.499, 0.0899], ["Si", 0.2469, 0.7554, 0.0892], ["Si", 0.503, 0.9967, 0.0897], ["Si", 0.7503, 0.2513, 0.0894], ["Si", 0.5007, 0.5006, 0.0887], ["Si", 0.7484, 0.7539, 0.0886], ["Si", 0.1237, 0.3753, 0.0426], ["Si", 0.3758, 0.1213, 0.0465], ["Si", 0.1261, 0.8811, 0.0405], ["Si", 0.3763, 0.6312, 0.045], ["Si", 0.6303, 0.3785, 0.0435], ["Si", 0.8681, 0.1312, 0.0398], ["Si", 0.6298, 0.88, 0.0402], ["Si", 0.8761, 0.6284, 0.046], ["Si", 0.9768, 0.2765, 0.9965], ["Si", 0.2775, 0.9861, 0.9964], ["Si", 0.0121, 0.7344, 0.9997], ["Si", 0.2277, 0.5304, 0.003], ["Si", 0.5123, 0.2359, 0.0044], ["Si", 0.7213, 0.0318, 0.9916], ["Si", 0.4838, 0.7699, 0.9987], ["Si", 0.771, 0.4936, 0.9991], ["O", 0.0244, 0.5052, 0.6146], ["Zr", 0.186, 0.4527, 0.6467], ["Sc", 0.6517, 0.8648, 0.5469], ["O", 0.2685, 0.6831, 0.4991], ["Sc", 0.5773, 0.1469, 0.5327], ["Sc", 0.1426, 0.8665, 0.848], ["O", 0.2147, 0.3223, 0.6992], ["O", 0.0636, 0.9287, 0.7858], ["O", 0.24, 0.7752, 0.8996], ["Sc", 0.1618, 0.6055, 0.9115], ["Zr", 0.8436, 0.4151, 0.9073], ["O", 0.22, 0.7615, 0.7206], ["O", 0.7599, 0.9972, 0.9408], ["O", 0.5645, 0.986, 0.4986], ["O", 0.7794, 0.6658, 0.7889], ["O", 0.0116, 0.7624, 0.5619], ["O", 0.7663, 0.9624, 0.804], ["O", 0.7349, 0.7374, 0.5027], ["O", 0.2301, 0.7174, 0.8135], ["Sc", 0.6373, 0.1382, 0.9034], ["Sc", 0.341, 0.347, 0.7514], ["O", 0.6028, 0.4923, 0.7019], ["Zr", 0.3685, 0.6438, 0.5539], ["Sc", 0.9159, 0.6151, 0.6965], ["O", 0.4353, 0.3111, 0.9684], ["O", 0.1629, 0.0365, 0.5738], ["O", 0.9068, 0.0141, 0.6399], ["O", 0.808, 0.5118, 0.5632], ["Zr", 0.368, 0.3741, 0.9108], ["O", 0.6596, 0.0333, 0.5803], ["Zr", 0.8852, 0.8225, 0.792], ["O", 0.4989, 0.7481, 0.6755], ["O", 0.1168, 0.0805, 0.7132], ["O", 0.2519, 0.5018, 0.8654], ["Sc", 0.7721, 0.1599, 0.7876], ["O", 0.7389, 0.1805, 0.7199], ["Zr", 0.7462, 0.365, 0.7067], ["O", 0.4853, 0.244, 0.8829], ["O", 0.0867, 0.5229, 0.7026], ["O", 0.8831, 0.3952, 0.983], ["Sc", 0.7898, 0.87, 0.6686], ["O", 0.4868, 0.2122, 0.5905], ["O", 0.7304, 0.2556, 0.6328], ["Zr", 0.3146, 0.772, 0.6609], ["Sc", 0.6252, 0.6334, 0.7537], ["O", 0.6352, 0.9824, 0.6774], ["O", 0.028, 0.4848, 0.9015], ["Sc", 0.6262, 0.6407, 0.8962], ["O", 0.7187, 0.7916, 0.8759], ["O", 0.5219, 0.7486, 0.5453], ["O", 0.053, 0.0683, 0.4774], ["O", 0.3009, 0.4715, 0.5768], ["O", 0.0318, 0.9645, 0.8919], ["O", 0.541, 0.5584, 0.5947], ["O", 0.936, 0.3028, 0.6789], ["Zr", 0.5834, 0.3671, 0.8333], ["Zr", 0.5107, 0.9327, 0.7244], ["O", 0.7331, 0.5445, 0.9496], ["O", 0.5215, 0.5274, 0.4997], ["Sc", 0.4061, 0.8457, 0.9084], ["O", 0.4396, 0.1951, 0.688], ["O", 0.9432, 0.2478, 0.573], ["O", 0.2085, 0.2569, 0.5117], ["Sc", 0.2671, 0.145, 0.674], ["O", 0.7289, 0.5033, 0.8621], ["Sc", 0.578, 0.1496, 0.6468], ["O", 0.7396, 0.2766, 0.9193], ["O", 0.4844, 0.74, 0.8598], ["O", 0.1534, 0.8941, 0.6529], ["Sc", 0.8736, 0.3808, 0.6116], ["Zr", 0.0989, 0.368, 0.8482], ["O", 0.8828, 0.8848, 0.4626], ["O", 0.1213, 0.6323, 0.985], ["O", 0.9303, 0.0097, 0.5543], ["Sc", 0.3836, 0.6001, 0.8294], ["O", 0.9689, 0.7749, 0.8474], ["Sc", 0.8464, 0.4895, 0.8045], ["O", 0.2982, 0.5825, 0.6599], ["Sc", 0.12, 0.1199, 0.9074], ["Sc", 0.419, 0.1115, 0.8337], ["O", 0.6031, 0.1294, 0.9796], ["Sc", 0.6494, 0.5921, 0.5415], ["Zr", 0.062, 0.1417, 0.5363], ["O", 0.359, 0.9571, 0.6897], ["O", 0.8853, 0.363, 0.4612], ["Zr", 0.3351, 0.2961, 0.567], ["O", 0.7382, 0.7139, 0.6989], ["O", 0.7198, 0.2179, 0.5006], ["O", 0.8717, 0.4702, 0.7365], ["O", 0.2467, 0.0403, 0.9486], ["O", 0.2292, 0.2606, 0.6183], ["O", 0.537, 0.5286, 0.7975], ["O", 0.3525, 0.3981, 0.4599], ["Sc", 0.8247, 0.1121, 0.5921], ["O", 0.9447, 0.7561, 0.6494], ["O", 0.5496, 0.7922, 0.7677], ["Zr", 0.1606, 0.6255, 0.7635], ["O", 0.4901, 0.4908, 0.8795], ["O", 0.7157, 0.3569, 0.78], ["O", 0.5085, 0.9867, 0.8769], ["O", 0.0185, 0.2222, 0.9497], ["O", 0.4458, 0.2799, 0.7988], ["O", 0.5202, 0.7272, 0.9483], ["Zr", 0.0451, 0.9108, 0.5982], ["Zr", 0.0824, 0.8906, 0.7161], ["O", 0.9492, 0.1966, 0.7634], ["O", 0.0463, 0.4892, 0.7939], ["O", 0.3084, 0.5174, 0.7677], ["O", 0.1844, 0.2886, 0.7842], ["O", 0.0493, 0.1852, 0.8485], ["O", 0.426, 0.2223, 0.5072], ["O", 0.9473, 0.7693, 0.9537], ["O", 0.5036, 0.0193, 0.7836], ["O", 0.8927, 0.934, 0.7205], ["O", 0.2765, 0.5021, 0.9528], ["O", 0.2981, 0.7596, 0.5949], ["O", 0.906, 0.3603, 0.8467], ["Sc", 0.5988, 0.878, 0.829], ["O", 0.3795, 0.8688, 0.4625], ["Zr", 0.6195, 0.6182, 0.6501], ["Sc", 0.8809, 0.866, 0.9041], ["Sc", 0.9177, 0.1256, 0.7006], ["O", 0.2274, 0.2747, 0.8903], ["O", 0.2503, 0.0309, 0.8366], ["O", 0.6693, 0.1859, 0.8398], ["Zr", 0.9073, 0.649, 0.5932], ["Sc", 0.1096, 0.1145, 0.7941], ["O", 0.9936, 0.7248, 0.7446], ["Sc", 0.047, 0.3594, 0.7364], ["O", 0.7304, 0.744, 0.6009], ["O", 0.3823, 0.8779, 0.9823], ["O", 0.7963, 0.5178, 0.652]]}, "definitions": "The barrier for holes is the channel's valence edge less the insulator's, and that for electrons is the insulator's conduction edge less the channel's. By our own rule, the glass's valence edge passes over one filled level for every 20 anions, which in oxides usually puts it 0.2 to 0.7 eV under the highest, and with nitrogen can put it further. Its conduction edge passes over up to as many empty levels that are spread over fewer than ten atoms.", "run_times": ["r²SCAN and HSE06 on the channel's crystal in our DFT code (8 atoms): 26 s on 16 vCPUs (Intel Xeon).", "melt, quench and vibrations of the glass with PET-MAD, 6 runs (108 atoms): 1,836 to 2,384 s each on 4 vCPUs (AMD EPYC).", "r²SCAN relaxation of the glass in our DFT code, 6 runs (108 atoms): 117 to 609 s each on 16 vCPUs (AMD EPYC, Intel Xeon).", "levels of the glass in our DFT code, once with HSE06 and twice with dielectric-dependent PBE0, 6 runs (108 atoms): 247 to 283 s each on 16 vCPUs (AMD EPYC).", "melt and quench of the insulator on the channel with PET-MAD, 10 runs (220 atoms): 997 to 1,579 s each on 16 vCPUs (AMD EPYC).", "r²SCAN relaxation of the stack in our DFT code, 10 runs (220 atoms): 108 to 362 s each on 16 vCPUs (AMD EPYC, Intel Xeon)."]}